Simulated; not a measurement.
{"formula": "Rb3Ac3NpSe8", "space_group": "R-3m", "property": "Bader charges", "method": {"name": "r²SCAN+rVV10, with Bader's analysis of the density", "program": "our DFT code", "known_error": "In our tests on over 100 crystals, our DFT code's and VASP's mean charges of an element differed by 0.01 e in the median, and by about 0.3 e at most, in perchlorates, where our DFT code's match a calculation with all the electrons."}, "notes": ["Sites are numbered by element in the order of the structure's list, and are given only where an element's atoms differ by 0.05 e or more.", "A Bader charge is not an oxidation state: in a salt it's usually smaller, and in an alloy it also counts how the atoms share the space.", "Our own script averages the atoms' charges, and gives any maximum of the density on a bond between two like atoms of a non-metal or metalloid to those atoms.", "The values leave out spin–orbit coupling.", "The remaining notes are on the crystal's structure and ground state.", "A partly filled 5f shell has several states in r²SCAN, and a calculation can end in one that is up to 0.1 eV per atom above the lowest, with another gap and another ranking of the magnetic orders.", "The ground state's moments on neptunium are the spins alone, without the orbital moments that spin–orbit coupling brings. The real moments on neptunium, and their order, may be quite different, or they may vanish.", "r²SCAN puts the filled 5f levels of neptunium too high and the empty ones too low, so the real gap may be much wider than r²SCAN's.", "With spin–orbit coupling a gap in r²SCAN+rVV10 is usually too narrow, so it needn't be nearer the real one than the gap without.", "r²SCAN+rVV10 can choose the wrong magnetic order, or give one to a crystal that really has none."], "caution": "The crystal's structure or ground state is in some doubt; see the notes after the results.", "values": {"mean_charges_e": {"Rb": 0.81, "Ac": 2.01, "Np": 1.94, "Se": -1.3}, "charges_of_unlike_sites_e": {"Se1": -1.39, "Se2": -1.27}, "mean_basin_volumes_Å3": {"Rb": 29.6, "Ac": 26.4, "Np": 20.8, "Se": 42.4}}, "structure": {"cell": {"a": 8.984, "c": 23.934}, "sites": [["Rb", "9d", 0.5, 0, 0.5], ["Ac", "9e", 0.5, 0, 0], ["Np", "3a", 0, 0, 0], ["Se", "6c", 0, 0, 0.2627], ["Se", "18h", 0.154, 0.846, 0.0656]], "relaxed_in": "r²SCAN+rVV10", "starting_structure": "a calculated one from the Alexandria database"}, "ground_state": {"method": "r²SCAN+rVV10", "program": "our DFT code", "energy_above_hull_meV_per_atom": 36, "magnetic_order": "antiferromagnetic"}, "notes_on_the_results": {"notes": ["The basins leave out 5% of the cell, where the density is under 0.001 electrons per bohr³.", "The remaining notes are on the crystal's structure and ground state.", "The ground state's band edges weren't searched for again with spin–orbit coupling, so its gap with that may be too wide."]}, "run_times": {"this_property": ["Our DFT code, r²SCAN+rVV10 single point with Bader charges (30 atoms, 36 k-points, spin-polarised): 2.8 min on 16 vCPUs (AMD EPYC)."]}}